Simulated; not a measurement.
{"formula": "Sc3C", "space_group": "R-3m", "property": "surface energy and work function", "of": {"face": "(1 0 -1 1)", "termination": "half a plane of Sc, with Sc at 0.62 Å and C at 1.43 Å beneath it as cut"}, "method": {"name": "r²SCAN on a slab", "program": "dft", "known_error": "In our r²SCAN tests on four faces of Fe and Ni, work functions were 0.25 to 1.0 eV too low, and Fe's mean surface energy matched measurement; other magnets' are untested."}, "notes": ["The slab was started in the crystal's magnetic order, and no other was tried at the face.", "The surface stress is rough: in our test on one face of a metal, it went from 0.8 to 1.9 N/m with the mesh and the thickness.", "The moments are sizes, for each element's outermost atoms, however deep those lie. Each is within a sphere whose radius is about 0.4 of its atom's shortest bond, so a change in that bond at the face changes the value by that alone.", "The cut leaves half of one plane on each side, and a face that ends in a whole plane can have very different values.", "The cut breaks 39.3 Sc–Sc (3.11 to 3.53 Å) and 7.1 Sc–C (2.28 Å) bonds per nm², for the two new faces together.", "The slab is bare and stoichiometric. A learned potential (PET-OMat) chose its cut and starting positions, from which r²SCAN relaxed it. A reconstruction may have been missed, and no other thickness was tried.", "The remaining notes are on the crystal's structure and ground state.", "r²SCAN can give a metal moments that are too large, or that the real one lacks, and can choose the wrong order."], "values": {"surface_energy_J_per_m2": 1.4, "work_function_eV": 2.94, "tensile_surface_stress_averaged_over_directions_N_per_m": 1.0, "outer_atoms_move_out_from_slab_middle_A": {"Sc": -0.41}, "moment_within_spheres_of_topmost_atoms_μB": {"Sc": 0.66}, "their_moment_within_spheres_in_the_crystal_μB": {"Sc": 0.67}}, "structure": {"cell": {"a": 3.321, "c": 25.114}, "sites": [["Sc", "3a", 0, 0, 0], ["Sc", "6c", 0, 0, 0.2155], ["C", "3b", 0, 0, 0.5]], "relaxed_in": "r²SCAN", "starting_structure": "a calculated one from the Alexandria database", "slab": {"atoms": 32, "thickness_A": 11.4, "surface_cell": {"a": 3.32, "b": 16.85, "gamma": 90.0}}}, "ground_state": {"method": "r²SCAN", "program": "dft", "energy_above_hull_meV_per_atom": 78, "magnetic_order": "antiferromagnetic"}, "notes_on_the_results": {"notes": ["Another cut of this face gives 1.42 J/m², as the mean of its two sides."]}, "run_times": {"this_property": ["The learned potential PET-OMat, first guess at the structure, which DFT may not use (8 atoms): 7 s on 4 vCPUs (AMD EPYC).", "The learned potential PET-OMat, screening and relaxations of candidate slabs, 3 runs (at most 96 atoms): from 56 s (1 face) to 2.9 min (13 faces) on 16 vCPUs (AMD EPYC), summing to 4.9 min.", "r²SCAN relaxation in a fixed cell, 7 runs (spin-polarised, cell with vacuum): from 20 s (8 atoms, 121 k-points, 5 steps) to 3.6 min (32 atoms, 33 k-points, 7 steps) on 16 vCPUs, summing to 14 min.", "r²SCAN single point (8 atoms, 289 k-points, spin-polarised, cell with vacuum): 90 s on 4 vCPUs (Intel Xeon).", "r²SCAN single point, 8 runs (spin-polarised): from 41 s (8 atoms, 1,564 k-points) to 3.7 min (16 atoms, 680 k-points) on 16 vCPUs, summing to 16 min.", "Together these used 9.2 vCPU-hours.", "These runs were for 5 cuts of its faces together."]}}